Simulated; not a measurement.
{"formula": "Na2CeScCl8", "space_group": "P2/m", "property": "Bader charges", "method": {"name": "r²SCAN+U (U = 1 eV on Ce), with Bader's analysis of the density", "program": "our DFT code", "known_error": "In our tests on over 100 crystals, our DFT code's and VASP's mean charges of an element differed by 0.01 e in the median, and by about 0.3 e at most, in perchlorates, where our DFT code's match a calculation with all the electrons."}, "notes": ["A Bader charge is not an oxidation state: in a salt it's usually smaller, and in an alloy it also counts how the atoms share the space.", "Our own script averages the atoms' charges, and gives any maximum of the density on a bond between two like atoms of a non-metal or metalloid to those atoms.", "The remaining notes are on the crystal's structure and ground state.", "In our tests on UO₂, CeO₂ and CeF₃, the gap in r²SCAN+U was about 1 to 3 eV too narrow (against the measured gaps in Chen and Kaltsoyannis, J. Phys. Chem. C 126, 11426, 2022; Lukens et al., Chemical Science, 2023; and Itoh et al., Journal of Luminescence, 2009).", "r²SCAN+U can choose the wrong magnetic order, or give one to a crystal that really has none."], "caution": "The crystal's structure or ground state is in some doubt; see the notes after the results.", "structure": {"cell": {"a": 6.229, "b": 8.147, "c": 6.479, "beta": 92.41}, "sites": [["Na", "2i", 0, 0.262, 0], ["Ce", "1g", 0.5, 0, 0.5], ["Sc", "1h", 0.5, 0.5, 0.5], ["Cl", "2m", 0.2281, 0, 0.1648], ["Cl", "2n", 0.2536, 0.5, 0.1947], ["Cl", "4o", 0.2806, 0.2732, 0.6567]], "relaxed_in": "r²SCAN+U (U = 1 eV on Ce)", "starting_structure": "a calculated one from the Alexandria database"}, "values": {"mean_charges_e": {"Na": 0.89, "Ce": 2.12, "Sc": 2.04, "Cl": -0.74}, "mean_basin_volumes_Å3": {"Na": 9.4, "Ce": 20.6, "Sc": 9.8, "Cl": 34.5}}, "ground_state": {"method": "r²SCAN+U", "program": "our DFT code", "energy_above_hull_meV_per_atom": 45, "magnetic_order": "ferromagnetic", "kind_of_order_is_decided_in_this_method": false}, "notes_on_the_results": {"notes": ["The remaining notes are on the crystal's structure and ground state.", "The magnetic order is undecided, since the lowest states are too close to rank with confidence."]}, "run_times": {"this_property": ["Our DFT code, r²SCAN+U single point with Bader charges (12 atoms, 128 k-points, spin-polarised): 72 s on 16 vCPUs (Intel Xeon)."]}}